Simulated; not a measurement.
{"formula": "BaCu9Si4", "space_group": "I4/mcm", "property": "a calculation that gave no result", "of": {"calculation": "the vibrations' shifts with pressure"}, "method": {"name": "the vibrations' shifts with pressure, for the crystal as relaxed in r²SCAN", "program": "dft"}, "structure": {"cell": {"a": 8.157, "c": 11.643}, "sites": [["Ba", "4a", 0, 0, 0.25], ["Cu", "4d", 0, 0.5, 0], ["Cu", "16k", 0.0641, 0.2056, 0], ["Cu", "16l", 0.1215, 0.6215, 0.3184], ["Si", "16l", 0.1754, 0.6754, 0.1146]], "relaxed_in": "r²SCAN", "starting_structure": "a measured one from the Crystallography Open Database"}, "ground_state": {"method": "r²SCAN", "program": "dft", "energy_above_hull_meV_per_atom": 0, "magnetic_order": "none"}, "notes_on_the_results": {"notes": ["It was stopped before it finished."]}, "run_times": {"this_calculation": ["r²SCAN relaxation in a fixed cell, 5 runs (28 atoms, 6×6×6 k-mesh): from 14 s (2 steps) to 60 s (3 steps) on 16 vCPUs, summing to 2.9 min.", "r²SCAN DFPT Γ-point phonons with their ground state, 2 runs (28 atoms, 6×6×6 k-mesh): 1.7 to 4.4 h each on 16 vCPUs.", "r²SCAN DFPT Γ-point phonons with their ground state, unfinished (28 atoms, 6×6×6 k-mesh): 5.0 h on 16 vCPUs (Intel Xeon).", "Together these used 179 vCPU-hours."]}}